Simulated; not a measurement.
{"material": "amorphous SiO₂/largely crystalline HfO₂ with an oxide layer of 75% Zr and 25% Nd", "family": "dipole layers between amorphous silica and largely crystalline hafnia", "design": {"dopant": "Zr", "codopant": "Nd", "share": 25}, "added_cations_1e14_per_cm2": {"Nd": 1.81, "Zr": 5.44}, "method": "Learned potentials made this structure. NEP89 quenched the two films, and PET-MAD relaxed them, and then, with every mass set to 25 u, melted the middle of the stack at 5000 K, held it at 3200 K for 4.5 ps, cooled it to 1400 K in 9 ps and then to 100 K, and relaxed it. r²SCAN in our DFT code at 500 eV (PAW, Γ point, dipole correction) then relaxed it for up to 12 steps, towards 0.12 eV/Å. Atoms tagged 0 stayed where the potentials put them, and those tagged 2 moved as one body. The undoped stacks' and crystalline oxides' values were calculated beforehand in our DFT code, with the same PAW files. A threshold shift is the vacuum step of a blank, which is the same stack with a layer of HfO₂, less this stack's. The learned potential is poor for open 4f shells, so it melted La in place of Nd, and only the DFT relaxation tells the two apart. There Nd is trivalent, with its 4f electrons held in the core, so their levels are left out of the gap.", "check_against_measurements": "This method missed its check: for six elements, differences between mean shifts were 0.32 V off, where 0.25 was allowed and predicting no change gives 0.44. That supports a large change's direction, and not its size. The other quantities are unchecked. No measured shift was compared for Nd. No measured shift was compared for Zr.", "limits": "There is no silicon channel, gate metal or fixed charge, and the layer was put at the interface by hand. The potentials have no explicit long-range electrostatics. PET-MAD's energies favour large dipoles more than r²SCAN's do, so it probably exaggerates differences between layers. The slab's free faces can set its gap. The melt's height is fixed by an assumed volume for each oxide, which the added thickness mostly repeats.", "note": "This is one small glass. Its step scatters from glass to glass by 0.6 to 1.2 V, depending on the layer, so only the mean of many is a prediction. A state's shares are as our DFT code divides it among the atoms, and another division would give other shares.", "caution": "Some of these results are doubtful; see the notes after them.", "zero_of_the_shifts": "The blank only adds HfO₂ to HfO₂, which should shift nothing, yet its vacuum step lies 0.26 ± 0.05 V from that of the stack with no layer, for an unknown cause. So the zero of these shifts is unsure by about that much, and those from the blank were mostly more negative than the measured ones. This layer's mean shift is negative from the blank and positive from the stack with no layer, so the calculation doesn't show which way it moves a threshold.", "threshold_shift_of_all_cells_V": {"mean": -0.208, "standard_error": 0.073, "cells": 128, "mean_from_the_stack_with_no_layer": 0.056}, "r2SCAN": {"vacuum_step_hafnia_less_silica_eV": 0.342, "slab_gap_eV": 3.218, "highest_filled_state_shares": {"O": 0.94, "Si": 0.01, "Hf": 0.02, "Nd": 0.01, "Zr": 0.02}, "lowest_empty_state_shares": {"O": 0.61, "Si": 0.35, "Hf": 0.0, "Nd": 0.03, "Zr": 0.0}, "threshold_shift_V": -1.886, "largest_force_left_eV_per_angstrom": 0.106, "dopants": {"Nd": {"effective_coordination_number": 5.05, "oxygen_bond_angstrom": 2.372, "share_of_its_oxygens_on_Si": 0.58, "share_of_its_oxygens_on_Hf": 0.33}, "Zr": {"effective_coordination_number": 5.73, "oxygen_bond_angstrom": 2.11, "share_of_its_oxygens_on_Si": 0.23, "share_of_its_oxygens_on_Hf": 0.71}}, "Si_O_Si_bridges": 42, "oxygens_on_one_Si": 12, "O_O_bonds": 0}, "structure_from_the_learned_potentials": {"cell_angstrom": [10.5, 10.5, 29.0], "elements": "O Si Si Si O O O Si O O O O O O O Si O O Si Si O O Si O O Si O O Si O Si O Si O Si O O O Si O O O O O Si Si O O O Si O O O O Si O O Si O O O O O Si O Si O Si Si Si O O O O O Hf O Hf O O Hf Hf Hf Hf Hf O O O Hf O O O O Hf O Hf O O O O O O O O O O O O O Hf O Hf Hf O Hf Hf O O O O Hf Hf O O O Hf O O Hf O Hf Hf Hf O O O Hf O O O O Hf O O O O O Nd O O O O O Nd O Zr Zr O Zr O O Zr Zr O O Zr O", "tags": "11101010011010101100010010001110100001111110111101101010100001010011101011112111111121212122222122121222122212212221111121112221112222112212212111111111111111111111111", "positions_angstrom": [[1.586, 1.456, 12.48], [6.249, 9.835, 10.223], [0.836, 0.325, 11.529], [6.634, 8.382, 7.434], [0.013, 2.676, 14.559], [3.826, 2.789, 8.749], [7.578, 10.374, 10.931], [9.465, 2.589, 8.202], [0.504, 2.255, 7.738], [5.427, 8.871, 11.231], [1.722, 9.484, 11.738], [0.215, 10.23, 7.696], [3.449, 7.395, 11.962], [9.564, 5.928, 6.015], [5.214, 0.536, 9.929], [0.152, 10.073, 6.06], [6.627, 3.956, 13.98], [5.943, 3.675, 11.271], [8.408, 1.641, 5.765], [4.251, 2.934, 7.21], [5.741, 6.997, 7.436], [3.359, 2.566, 18.294], [5.97, 5.375, 7.357], [7.142, 5.053, 6.293], [5.844, 6.347, 10.987], [5.689, 0.572, 6.027], [8.088, 7.968, 6.891], [10.138, 7.206, 8.325], [8.182, 0.5, 12.306], [9.808, 0.362, 11.936], [5.651, 4.934, 10.273], [8.391, 1.663, 7.4], [2.81, 4.232, 9.264], [6.766, 9.087, 8.876], [2.854, 0.858, 6.073], [1.548, 0.157, 5.401], [4.211, 0.313, 5.357], [1.257, 0.751, 9.955], [0.677, 6.33, 9.262], [0.443, 5.497, 14.754], [4.012, 4.919, 10.056], [10.404, 8.151, 15.235], [1.894, 5.381, 8.53], [4.683, 4.481, 6.91], [10.395, 6.908, 14.131], [1.902, 7.849, 11.767], [2.384, 3.554, 13.664], [9.625, 2.672, 9.828], [3.076, 2.492, 6.148], [6.413, 2.957, 12.756], [10.326, 5.235, 10.106], [6.43, 4.784, 8.793], [5.766, 5.774, 16.071], [9.149, 4.119, 7.806], [5.1, 7.472, 11.959], [2.651, 0.53, 7.683], [1.408, 7.327, 10.292], [9.586, 7.378, 6.792], [9.504, 0.503, 5.367], [8.792, 3.213, 5.366], [6.974, 1.133, 5.177], [1.76, 3.431, 10.212], [6.045, 9.573, 6.522], [0.971, 2.836, 13.308], [5.433, 1.809, 7.064], [8.686, 4.574, 6.312], [6.724, 0.152, 18.037], [10.26, 9.108, 16.553], [0.131, 3.728, 10.58], [1.196, 0.878, 8.317], [9.129, 10.254, 16.776], [10.424, 8.464, 5.894], [1.503, 2.624, 20.148], [2.599, 6.923, 15.762], [1.541, 4.428, 16.73], [8.574, 6.497, 18.598], [10.289, 1.207, 22.008], [3.379, 4.051, 19.68], [10.179, 8.014, 17.899], [8.687, 7.795, 20.188], [5.044, 1.344, 18.491], [10.362, 3.793, 19.66], [10.38, 9.133, 19.763], [5.289, 6.584, 17.918], [6.789, 4.986, 23.397], [7.006, 5.248, 18.083], [5.041, 8.938, 23.761], [3.51, 10.478, 17.897], [5.041, 7.57, 22.291], [5.028, 10.401, 19.936], [3.285, 3.736, 21.811], [6.789, 6.454, 22.002], [10.293, 3.736, 21.814], [10.289, 4.985, 23.4], [3.287, 1.207, 22.006], [8.446, 1.381, 18.108], [5.036, 3.689, 23.761], [1.542, 8.935, 23.763], [7.741, 10.294, 13.639], [10.288, 6.455, 22.006], [2.733, 7.956, 18.118], [1.541, 3.688, 23.773], [1.538, 0.878, 23.823], [8.539, 0.881, 23.822], [4.962, 8.293, 16.803], [8.536, 6.133, 23.82], [6.796, 3.734, 21.814], [5.04, 0.879, 23.815], [5.069, 2.013, 13.031], [5.04, 2.32, 22.29], [6.797, 8.983, 21.808], [1.775, 1.305, 17.904], [1.538, 7.57, 22.288], [1.538, 6.131, 23.821], [8.54, 7.572, 22.289], [1.647, 6.214, 17.968], [8.616, 5.103, 20.051], [8.593, 2.539, 19.963], [8.322, 2.589, 16.415], [1.552, 5.118, 19.656], [10.289, 10.232, 23.394], [3.268, 9.143, 19.653], [10.092, 5.234, 17.954], [5.706, 7.301, 13.415], [3.291, 6.456, 22.006], [6.792, 10.235, 23.393], [10.291, 8.984, 21.807], [6.986, 7.782, 18.339], [6.808, 4.024, 19.764], [8.288, 4.99, 15.707], [1.538, 2.322, 22.297], [8.541, 2.324, 22.295], [3.288, 10.231, 23.393], [8.544, 3.69, 23.772], [6.626, 2.729, 18.203], [1.002, 7.291, 12.96], [3.288, 4.984, 23.398], [6.793, 1.206, 22.003], [3.509, 5.453, 18.021], [5.041, 6.132, 23.823], [8.543, 8.938, 23.764], [2.624, 4.987, 15.24], [3.288, 8.983, 21.806], [4.938, 7.88, 19.973], [1.406, 10.398, 19.439], [1.485, 7.877, 20.228], [1.208, 9.854, 16.712], [6.62, 9.858, 15.602], [8.729, 10.33, 19.568], [0.069, 3.563, 12.15], [5.133, 5.133, 19.814], [7.655, 7.892, 15.701], [10.416, 2.388, 17.977], [3.87, 1.703, 11.082], [8.942, 6.701, 13.503], [9.936, 3.906, 16.077], [3.171, 8.916, 16.245], [2.248, 1.7, 16.007], [6.496, 3.8, 16.183], [5.477, 1.722, 16.221], [4.059, 10.215, 14.95], [7.219, 6.458, 14.576], [6.784, 9.266, 19.654], [4.26, 3.836, 15.521], [5.065, 2.598, 20.193], [3.893, 1.84, 15.0], [7.71, 2.081, 12.342]]}, "structure_after_r2SCAN": {"cell_angstrom": [10.5, 10.5, 29.0], "elements": "O Si Si Si O O O Si O O O O O O O Si O O Si Si O O Si O O Si O O Si O Si O Si O Si O O O Si O O O O O Si Si O O O Si O O O O Si O O Si O O O O O Si O Si O Si Si Si O O O O O Hf O Hf O O Hf Hf Hf Hf Hf O O O Hf O O O O Hf O Hf O O O O O O O O O O O O O Hf O Hf Hf O Hf Hf O O O O Hf Hf O O O Hf O O Hf O Hf Hf Hf O O O Hf O O O O Hf O O O O O Nd O O O O O Nd O Zr Zr O Zr O O Zr Zr O O Zr O", "tags": "11101010011010101100010010001110100001111110111101101010100001010011101011112111111121212122222122121222122212212221111121112221112222112212212111111111111111111111111", "positions_angstrom": [[1.864, 1.366, 12.32], [6.357, 9.874, 10.24], [1.005, 0.229, 11.478], [6.634, 8.382, 7.434], [0.466, 2.431, 14.445], [3.826, 2.789, 8.749], [7.781, 10.405, 10.765], [9.465, 2.589, 8.202], [0.504, 2.255, 7.738], [5.721, 8.879, 11.338], [1.822, 9.361, 11.689], [0.215, 10.23, 7.696], [3.668, 7.404, 11.829], [9.564, 5.928, 6.015], [5.257, 0.523, 10.0], [0.152, 10.073, 6.06], [6.9, 3.886, 13.775], [5.99, 3.622, 11.179], [8.408, 1.641, 5.765], [4.251, 2.934, 7.21], [5.741, 6.997, 7.436], [3.821, 2.288, 18.006], [5.97, 5.375, 7.357], [7.142, 5.053, 6.293], [5.967, 6.331, 10.924], [5.689, 0.572, 6.027], [8.088, 7.968, 6.891], [10.138, 7.206, 8.325], [8.362, 0.465, 12.179], [9.995, 0.32, 11.914], [5.679, 4.927, 10.257], [8.391, 1.663, 7.4], [2.834, 4.233, 9.236], [6.766, 9.087, 8.876], [2.854, 0.858, 6.073], [1.548, 0.157, 5.401], [4.211, 0.313, 5.357], [1.318, 0.701, 9.917], [0.733, 6.312, 9.206], [0.744, 5.266, 14.595], [4.033, 4.902, 10.058], [10.749, 7.929, 14.936], [1.917, 5.332, 8.441], [4.683, 4.481, 6.91], [10.676, 6.634, 13.909], [2.104, 7.749, 11.618], [2.687, 3.534, 13.284], [9.64, 2.683, 9.818], [3.076, 2.492, 6.148], [6.617, 2.878, 12.588], [10.412, 5.236, 10.105], [6.43, 4.784, 8.793], [6.1, 5.488, 15.876], [9.149, 4.119, 7.806], [5.31, 7.459, 11.949], [2.651, 0.53, 7.683], [1.604, 7.309, 10.116], [9.586, 7.378, 6.792], [9.504, 0.503, 5.367], [8.792, 3.213, 5.366], [6.974, 1.133, 5.177], [1.794, 3.402, 10.152], [6.045, 9.573, 6.522], [1.277, 2.75, 13.14], [5.433, 1.809, 7.064], [8.686, 4.574, 6.312], [7.182, -0.13, 17.778], [10.681, 8.851, 16.273], [0.184, 3.711, 10.561], [1.196, 0.878, 8.317], [9.553, 10.0, 16.492], [10.424, 8.464, 5.894], [1.971, 2.35, 19.851], [2.997, 6.645, 15.515], [1.982, 4.142, 16.477], [9.012, 6.241, 18.314], [10.758, 0.934, 21.722], [3.823, 3.768, 19.4], [10.611, 7.755, 17.608], [9.158, 7.527, 19.901], [5.496, 1.058, 18.246], [10.822, 3.524, 19.393], [10.842, 8.864, 19.486], [5.706, 6.314, 17.727], [7.258, 4.713, 23.111], [7.442, 4.978, 17.82], [5.509, 8.665, 23.475], [3.954, 10.209, 17.632], [5.509, 7.297, 22.005], [5.492, 10.117, 19.677], [3.753, 3.462, 21.525], [7.257, 6.18, 21.716], [10.761, 3.462, 21.528], [10.757, 4.711, 23.114], [3.756, 0.933, 21.72], [8.9, 1.117, 17.831], [5.505, 3.415, 23.475], [2.01, 8.661, 23.477], [7.869, 10.244, 13.48], [10.757, 6.181, 21.72], [3.185, 7.676, 17.856], [2.01, 3.414, 23.487], [2.007, 0.604, 23.537], [9.007, 0.608, 23.536], [5.39, 8.023, 16.587], [9.004, 5.859, 23.534], [7.265, 3.46, 21.528], [5.509, 0.606, 23.529], [5.325, 1.882, 12.878], [5.508, 2.047, 22.004], [7.265, 8.71, 21.522], [2.222, 1.046, 17.624], [2.007, 7.296, 22.002], [2.006, 5.858, 23.534], [9.008, 7.298, 22.003], [2.083, 5.943, 17.712], [9.075, 4.839, 19.764], [9.043, 2.272, 19.685], [8.751, 2.355, 16.172], [1.995, 4.838, 19.39], [10.758, 9.958, 23.108], [3.719, 8.875, 19.379], [10.543, 4.989, 17.69], [5.911, 7.149, 13.385], [3.759, 6.182, 21.72], [7.26, 9.961, 23.107], [10.76, 8.71, 21.521], [7.423, 7.508, 18.096], [7.268, 3.758, 19.498], [8.642, 4.738, 15.482], [2.007, 2.049, 22.011], [9.01, 2.051, 22.009], [3.757, 9.958, 23.106], [9.013, 3.416, 23.486], [7.066, 2.457, 17.955], [1.254, 6.978, 12.711], [3.756, 4.71, 23.112], [7.261, 0.932, 21.717], [3.934, 5.17, 17.759], [5.509, 5.858, 23.537], [9.011, 8.664, 23.478], [3.086, 4.702, 15.016], [3.757, 8.71, 21.52], [5.381, 7.598, 19.687], [1.858, 10.128, 19.152], [1.942, 7.604, 19.939], [1.644, 9.561, 16.431], [6.993, 9.526, 15.461], [9.203, 10.066, 19.278], [0.204, 3.448, 12.115], [5.581, 4.864, 19.54], [8.061, 7.576, 15.499], [10.86, 2.128, 17.707], [3.972, 1.873, 11.069], [9.226, 6.423, 13.265], [10.34, 3.703, 15.876], [3.596, 8.602, 15.995], [2.67, 1.402, 15.717], [6.931, 3.554, 16.013], [5.971, 1.403, 16.012], [4.547, 9.893, 14.729], [7.518, 6.188, 14.369], [7.257, 8.995, 19.391], [4.656, 3.497, 15.275], [5.517, 2.329, 19.917], [4.386, 1.474, 14.844], [7.93, 2.054, 12.166]]}, "notes_on_the_results": {"known_limit": "Where our DFT code holds a lanthanide's 4f shell in the core, it uses pslibrary's PAW files with an added f projector. That projector was set by agreement with VASP, so a repeat in VASP isn't wholly independent. "}, "run_times": ["melt and quench of 2 cells with the learned potential PET-MAD, 64 runs (167 atoms): 2,151 to 5,577 s each on 4 vCPUs (AMD EPYC, Intel Xeon).", "r²SCAN relaxation in our DFT code, 128 runs (167 atoms): 138 to 775 s each on 16 vCPUs (AMD EPYC, Intel Xeon).", "HSE06 single point in our DFT code, 4 runs (167 atoms): 468 to 963 s each on 16 vCPUs (AMD EPYC, Intel Xeon)."]}